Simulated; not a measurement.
{"formula": "FeSb2F8", "space_group": "P-1", "property": "lattice thermal conductivity", "of": {"temperature_K": 600}, "method": {"name": "the phonons' Boltzmann equation by relaxation times, with three-phonon and isotope scattering but none by spins, and wave-like tunnelling between branches, on forces from r²SCAN+U+rVV10", "program": "The DFT code and phono3py 4.13, with our own scripts for the force constants", "known_error": "In our tests near 300 K, some in PBEsol, crystals that were too anharmonic for this method or had imaginary modes came out at 0.3 to 4 times the measured value."}, "notes": ["The crystal is taken as perfectly ordered, and any mixing of its elements on one kind of site, as in a solid solution, would usually lower the conductivity, and greatly if their masses differ widely.", "The forces are those of the antiferromagnetic state that was calculated, at 0 K. Heat that the spins carry is left out, and so is their scattering of phonons. That scattering would lower the lattice's part, above all where the spins are disordered. In our test at 300 K, MnF₂, MnO and MnTe, and NiO and Fe₂O₃ with a U, came out at 0.7 to 1.4 times their measured conductivities, but Cr₂O₃ at 3.4 times.", "Wavevectors q are in the reciprocal axes of the conventional cell.", "The values leave out spin–orbit coupling.", "The remaining notes are on the crystal's structure and ground state.", "In our tests on five chlorides and bromides, the gap in r²SCAN with a U was up to 1.5 eV too narrow. We have tested no fluoride, whose gap may be several eV too narrow.", "r²SCAN+U+rVV10 can choose the wrong magnetic order, or give one to a crystal that really has none.", "With a U, an order of the d orbitals can distort a crystal far more than it really does."], "caution": "Some of these results are doubtful; see the notes after them.", "structure": {"cell": {"a": 5.102, "b": 5.735, "c": 5.905, "alpha": 73.57, "beta": 74.88, "gamma": 77.75}, "sites": [["Fe", "1a", 0, 0, 0], ["Sb", "2i", 0.314, 0.34, 0.3344], ["F", "2i", 0.0926, 0.6309, 0.5861], ["F", "2i", 0.2233, 0.6396, 0.0537], ["F", "2i", 0.2405, 0.0575, 0.6688], ["F", "2i", 0.2762, 0.1209, 0.1432]], "relaxed_in": "r²SCAN+U+rVV10 (U = 2.5 eV on Fe)", "starting_structure": "a calculated one from the Alexandria database"}, "values": {"conductivity_W_per_m_K": null}, "ground_state": {"method": "r²SCAN+U+rVV10", "program": "dft", "energy_above_hull_meV_per_atom": 24, "magnetic_order": "antiferromagnetic"}, "notes_on_the_results": {"notes": ["Those differ slightly, which adds to the error of any difference between the runs, and can by itself fail a check.", "The conductivity isn't settled, since the fitted force constants give imaginary phonons, among them a long sound wave of 5i cm⁻¹ at q = (0, 1/12, −1/12) (in the Brillouin zone of P-1), with 52% of its kinetic energy on Sb, 36% on F and 12% on Fe, which may be the fit's error or a real instability.", "With the imaginary modes simply left out, phono3py gives 1.4 W/(m K) at 600 K, as a mean over directions, with principal values from 0.93 to 1.8. That is by relaxation times and tunnelling, and without four-phonon scattering. It may be far off, and counts as no value. In our test in DFT, five real crystals with modes of up to 110i cm⁻¹ came out at 0.3 to 1.9 times their measured conductivities.", "In its harmonic spectrum, by frozen waves, a mode at Γ or on the zone's boundary is too soft, beside the calculation's noise, to be sure of its frequency or that it's real.", "The remaining notes are on the crystal's structure and ground state.", "The crystal's relaxation began in space group C2/m with 11 atoms in the primitive cell, and didn't keep that symmetry."]}, "run_times": {"this_property": ["Drawing of randomly displaced supercells: 2 s on 4 vCPUs (AMD EPYC).", "r²SCAN+U+rVV10 single point, 72 runs (spin-polarised): from 23 s (66 atoms, 4 k-points) to 6.0 min (110 atoms, 6 k-points) on 16 vCPUs, summing to 1.7 h.", "r²SCAN+U+rVV10 single point (88 atoms, 2 k-points, spin-polarised): 20 min on 16 vCPUs (AMD EPYC).", "r²SCAN+U+rVV10 single point (110 atoms, 4 k-points, spin-polarised): 46 min on 32 vCPUs (AMD EPYC).", "r²SCAN+U+rVV10 single point, with its SCF unconverged (110 atoms, 4 k-points, spin-polarised): 20 min on 16 vCPUs (AMD EPYC).", "PBEsol+U single point, 4 runs (22 atoms, spin-polarised): from 9 s (24 k-points, light settings) to 19 s (32 k-points) on 4 vCPUs (AMD EPYC), summing to 51 s.", "PBEsol+U search for the lowest filling of the orbitals, 2 runs (22 atoms, 12 k-points, spin-polarised, light settings): 11 to 46 s each on 4 vCPUs (AMD EPYC).", "PBEsol+U relaxation, 2 runs (22 atoms, spin-polarised): 33 s (32 k-points, 12 steps) and 34 s (144 k-points, 2 steps) on 16 vCPUs (AMD EPYC).", "PBEsol+U single point with band energies, 3 runs (22 atoms, 144 k-points, spin-polarised): from 18 s (bands at 30 k-points) to 44 s (bands at 131 k-points) on 16 vCPUs (AMD EPYC), summing to 86 s.", "PBEsol+U DFPT permittivity and Born charges with their ground state (22 atoms, 32 k-points, further k-points of its own for the field's response, spin-polarised): 87 s on 16 vCPUs (AMD EPYC).", "phono3py, harmonic phonons, after a fit of force constants to given forces (11 atoms, 891 q-points): 3.1 min on 16 vCPUs (AMD EPYC).", "phono3py, phonon Boltzmann transport by relaxation times with three-phonon scattering, after a fit of force constants to given forces (11 atoms, 891 q-points): 7.5 min on 16 vCPUs (AMD EPYC).", "Together these used 67 vCPU-hours."]}}